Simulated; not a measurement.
{"film": "amorphous In–Zn oxide (In:Zn = 5:1)", "defect": "one added H", "method": "Plane-wave PAW DFT in VASP 6.6.1, with the potentials In_d, Ga_d_GW, Zn, O and H, at 450 eV, in a periodic amorphous cell of about 72 metal atoms, made self-consistent at the one k-point (¼, ¼, ¼). Each run begins with a rough one in PBEsol, which in a charged cell gives a BRMIX warning, as it starts from neutral atoms. Every run is a single point at a structure that r²SCAN relaxed in our DFT code, in a cell that a learned potential had quenched. A defect's structure is a minimum from a search about one site. It needn't be the lowest there, nor its charge the stable one. The cell has one defect for about 100 O, and a uniform background cancels any charge. Its O are matched to the perfect film's by the least movement, which also names any vacant site, and a distance from the defect is from the nearest of that site and its H. r²SCAN and LAK are meta-GGAs, and HSE06 is a screened hybrid. A quadrupole coupling, as NMR sees it, is C_Q = eQV_zz/h, where V_zz is the largest principal value in size of the electric field gradient at the nucleus, with the atoms at rest and no spin. η is that tensor's asymmetry, from 0 to 1, and near 1 the sign of C_Q means little. Q is 2.85783 for ²H, −25.58 for ¹⁷O, 772 for ¹¹⁵In, 107 for ⁷¹Ga and 122 for ⁶⁷Zn, in mb (Pyykkö, Mol. Phys. 116, 1328, 2018), the last good to 8%. The cores are frozen, so their polarisation is left out. The atoms described are any H, any hydroxyl's O, the nearest metal to any H on metal and, where electrons are trapped, the nearby metal or pair of metals whose spheres gain most s electrons in r²SCAN. Beside an H, those must also match the metals that hold the electrons in our DFT code. If that leaves no O or no metal, the most changed one is added, which is that within 4 Å whose 1s level the defect moves most, up or down. In, Ga and Zn count as bonded to O within 2.65, 2.35 and 2.5 Å, and to H within 2.45, 2.2 and 2.25, and H to O within 1.3.", "film's_making": "The film is modelled by 7 cubic, periodic and stoichiometric cells of 174 atoms, with no surface and no hydrogen of their own. A learned potential cooled each from a melt, at 30 K/ps from 1,900 to 700 K, at no pressure. Most compositions were cooled more slowly, but those like this one then tend to crystallise. 1 more of this film's cells was dropped for beginning to crystallise. r²SCAN relaxed the cells to zero pressure, though a cube keeps a shear stress of about 1 GPa, and aged them: it put a vacancy (neutral, and +2) or a proton at each O, or a hydride beside each metal atom, relaxed, undid that and relaxed again, and kept any form that was over 0.04 eV lower with no O–O or metal–metal bond. A wider search can still find lower ones. A sputtered or ALD film isn't made so, and its structure may differ.", "known_errors": "Against PySCF's r²SCAN with all electrons in 11 small molecules, the gradients at In, Ga and Zn were on average 10 to 12% too small with the usual potentials, and 2 to 4% with semicore ones, which free the next s and p shells. With either they were about 4% too small at O, and 3% too large at H. In four cells of amorphous InGaZnO₄, semicore potentials raised In's by 10%, Ga's by 9% and Zn's by 4%. No value here is corrected for that. In five defects' cells with the usual potentials, a cutoff of 600 eV or four k-points moved an element's in r²SCAN by under 1% on average. No larger cell was tried, and no second code has repeated a film.", "lab_check": "Against seven measured couplings of Zn, Ga and O in crystalline oxides and hydroxides, r²SCAN's median miss was 20%, which misses our bar of 15%, LAK's 20% and HSE06's 18%. r²SCAN's were 20 to 26% too small at three Ga, 43% at the one Zn, and up to 17% too large at three O. With semicore potentials, which we tried afterwards, its median miss was 18%. We found none at In or H, or in a film.", "series": "Quadrupole couplings: added H atoms in amorphous In–Zn oxide (In:Zn = 5:1)", "cell": {"name": "cell 1, site 140", "atoms_with_no_defect": "In60 Zn12 O102", "side_Å": 13.3, "film's_density_g/cm³": 6.63}, "charge": "−1", "hydrogen_is": "a hydroxyl", "atoms_within_4_Å_of_the_defect_or_described_below,_by_their_numbers_in_this_cell,_xyz_in_Å": "H 174: 0.00 0.00 0.00; O 140: 0.89 -0.48 0.11; O 98: -1.47 0.73 0.04; In 37: -0.49 -2.31 1.06; In 55: 2.11 1.55 -0.74; In 29: 1.63 -1.68 -1.50; In 13: -1.40 1.32 2.11; O 104: 0.77 1.08 2.53; In 43: -1.06 2.50 -0.96; O 127: 0.47 1.16 -2.65; O 83: -1.28 -0.87 2.49; O 153: -1.78 -2.35 -0.56; O 134: 0.83 2.99 -0.09; Zn 67: 2.47 0.15 1.89; In 5: -3.00 -0.68 -0.77; O 143: 2.89 0.02 -1.95; O 93: 1.01 -3.35 -0.22; O 164: 0.32 -2.10 -2.96; O 158: 1.21 -2.73 2.42; O 121: 3.68 1.14 0.57; In 34: -0.48 -0.40 -3.86; In 54: 0.31 -0.58 3.88; In 57: -4.05 2.13 3.64", "about_this_form": ["In r²SCAN this form's highest filled level lies over the conduction edge or within 0.3 eV of it, so in a larger cell the band may take its electrons.", "Its H is bonded as at charge +1, and metals nearby trap the two further electrons. Except in Ga-rich films with no In, such forms nearly always lie over their site's form at +1 in HSE06, even with the Fermi level at the conduction edge.", "The film doesn't go back once this defect is undone, so its changes include a lasting rearrangement."], "nuclei": [{"nucleus": "²H of atom 174", "is": "a hydroxyl's H", "neighbours_(and_how_many_O_each_metal_has)": "nearest O at 1.012 and 1.64 Å; its O has In at 2.14 Å (5 O), Zn at 2.46 Å (5 O), In at 2.48 Å (6 O), In at 2.52 Å (6 O)", "C_Q_MHz": {"r²SCAN": 0.168, "LAK": 0.165, "HSE06": 0.168}, "η": {"r²SCAN": 0.07, "LAK": 0.07, "HSE06": 0.07}}, {"nucleus": "¹⁷O of atom 140", "is": "a hydroxyl's O", "neighbours_(and_how_many_O_each_metal_has)": "In at 2.14 Å (5 O), Zn at 2.46 Å (5 O), In at 2.48 Å (6 O), In at 2.52 Å (6 O); H at 1.012 Å", "from_the_defect_Å": 1.01, "in_the_perfect_film": "Zn at 2.07 Å (5 O), In at 2.13 Å (5 O), In at 2.36 Å (6 O), In at 2.42 Å (6 O)", "moved_from_there_Å": 0.29, "in_the_perfect_film_in_r²SCAN": {"C_Q_MHz": 3.56, "η": 0.58}, "C_Q_MHz": {"r²SCAN": -4.07, "LAK": -4.34, "HSE06": -4.06}, "η": {"r²SCAN": 0.37, "LAK": 0.31, "HSE06": 0.39}}, {"nucleus": "¹¹⁵In of atom 57", "is": "a metal with a share of the trapped electrons", "neighbours": "O at 2.16, 2.22, 2.26, 2.26 and 2.34 Å; nearest metal Zn at 3.12 Å", "from_the_defect_Å": 5.85, "in_the_perfect_film": "O at 2.13, 2.15, 2.17, 2.23, 2.24 and 2.32 Å; nearest metal Zn at 3.08 Å", "moved_from_there_Å": 0.15, "s_electrons_gained_in_r²SCAN": 0.08, "in_the_perfect_film_in_r²SCAN": {"C_Q_MHz": -164, "η": 0.28}, "C_Q_MHz": {"r²SCAN": -109, "LAK": -122, "HSE06": -125}, "η": {"r²SCAN": 0.56, "LAK": 0.51, "HSE06": 0.51}}, {"nucleus": "¹¹⁵In of atom 13", "is": "a metal with a share of the trapped electrons", "neighbours": "O at 2.12, 2.15, 2.22 and 2.23 Å; nearest metal In at 3.11 Å", "from_the_defect_Å": 2.85, "in_the_perfect_film": "O at 2.01, 2.04, 2.05 and 2.13 Å; nearest metal In at 3.10 Å", "moved_from_there_Å": 0.62, "s_electrons_gained_in_r²SCAN": 0.07, "in_the_perfect_film_in_r²SCAN": {"C_Q_MHz": 310, "η": 0.71}, "C_Q_MHz": {"r²SCAN": 190, "LAK": 199, "HSE06": 208}, "η": {"r²SCAN": 0.86, "LAK": 0.66, "HSE06": 0.76}}], "other_atoms_within_4_Å": {"columns": "the atom (and its neighbours), its distance from the defect in Å, C_Q in MHz in the perfect film in r²SCAN, the same here in r²SCAN, LAK and HSE06, and η here in r²SCAN", "rows": ["O 98 (In3) 1.64 5.77 3.07 2.84 3.30 0.53", "In 37 (6 O) 2.58 111 -158 -158 -168 0.81", "In 55 (6 O) 2.73 -307 -341 -338 -361 0.82", "In 29 (5 O) 2.78 -192 -175 -175 -186 0.08", "O 104 (In3Zn) 2.86 3.53 2.63 2.49 2.73 0.26", "In 43 (6 O) 2.88 240 202 201 212 0.36", "O 127 (In5) 2.93 -1.80 -1.82 -1.72 -1.88 0.36", "O 83 (In4) 2.94 1.19 2.13 2.01 2.25 0.52", "O 153 (In3) 3.01 5.19 5.10 4.69 5.38 0.46", "O 134 (In3) 3.10 3.45 4.08 3.86 4.19 0.18", "Zn 67 (5 O) 3.11 -16.1 29.3 30.2 29.6 0.43", "In 5 (6 O) 3.17 -186 -239 -238 -251 0.44", "O 143 (In4) 3.49 0.74 1.00 0.94 1.06 0.08", "O 93 (In4) 3.50 -2.94 -2.48 -2.35 -2.60 0.40", "O 164 (In3) 3.65 6.15 6.15 5.64 6.47 0.52", "O 158 (In4) 3.85 2.86 2.62 2.43 2.78 0.60", "O 121 (In3Zn) 3.89 -2.98 -3.04 -2.80 -3.23 0.82", "In 34 (6 O) 3.91 319 334 331 351 0.42", "In 54 (5 O) 3.94 135 99 97 102 0.42"]}, "run_times": ["r²SCAN ground state, with core levels and field gradients, in VASP, 2 runs (174 to 175 atoms): 740 to 1,215 s each on 16 vCPUs (AMD EPYC, Intel Xeon).", "LAK ground state, with core levels and field gradients, in VASP (175 atoms): 819 s on 16 vCPUs (AMD EPYC).", "HSE06 ground state, with core levels and field gradients, in VASP (175 atoms): 2,209 s on 16 vCPUs (Intel Xeon)."]}